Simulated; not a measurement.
{"formula": "BaHfF6", "space_group": "Cmme", "property": "point defect", "of": {"defect": "Al on Hf's site"}, "method": {"name": "HSE06 supercell at one k-point, with the atoms held where r²SCAN left them after a search in PBEsol, and corrected for its size", "program": "VASP 6.6.1, with our DFT code for the band gap and the permittivities, and pydefect 0.10.1 for the correction", "known_error": "Only two deep acceptors' levels were checked, which were 0.06 and 0.13 eV deeper than measured; it binds localised holes less deeply than our study in r²SCAN, by up to 2 eV in the widest gaps."}, "notes": ["Charges from +3 to −1 were calculated, in a supercell of 96 atoms whose images lie 10.9 Å apart. There, at one mean-value k-point, away from Γ, VASP relaxed 22 defect structures with PBEsol, and then, with r²SCAN, the best at each charge that the defect held. A relaxation stops, often at its first step in the second functional, once it is predicted to gain under 4 meV more in the first or 8 meV in the second, and that gain is counted. One that runs out of steps may have up to 50 meV left. The size correction (after Kumagai and Oba) uses a static permittivity of 8.2 to 13.3 by axis.", "Only the nearest neighbours are listed, so longer bonds may be left out.", "The remaining notes are on the crystal's structure and ground state.", "The gap of a halide in r²SCAN is typically 25 to 35% too narrow, by our tests.", "With spin–orbit coupling a gap in r²SCAN is usually too narrow, so it needn't be nearer the real one than the gap without."], "caution": "Some of these results are doubtful; see the notes after them.", "values": {"host_band_gap_eV": 9.53, "stable_charges": [0, -1], "further_charges_may_be_stable": true, "transition_levels": [{"charges": "0/-1", "above_valence_band_eV": 1.74, "below_conduction_band_eV": 7.78}]}, "structure": {"cell": {"a": 7.578, "b": 11.487, "c": 5.459}, "sites": [["Ba", "4g", 0, 0.25, 0.4375], ["Hf", "4a", 0.25, 0, 0], ["F", "8m", 0, 0.0656, 0.1571], ["F", "16o", 0.1922, 0.1259, 0.7525]], "relaxed_in": "r²SCAN", "starting_structure": "a calculated one from the Materials Project"}, "ground_state": {"method": "r²SCAN", "program": "our DFT code", "energy_above_hull_meV_per_atom": 9, "magnetic_order": "none"}, "notes_on_the_results": {"notes": ["VASP then ran HSE06 on two of the defect's structures and on the perfect cell, with the atoms held. Those are the states that were stable in r²SCAN or might become so, and the hybrid hasn't tested any other charge. The valence-band top is the perfect cell's highest level, moved by r²SCAN's step from its k-point to the true top, and the gap of 9.5 eV is HSE06's by our DFT code. These values leave out spin–orbit coupling, which narrows the ground state's gap by 0.13 eV.", "As the Fermi level rises through the gap, the defect's charge goes from 0 to −1. (0/−1) lies 1.74 eV above the valence-band top and 7.78 eV below the conduction-band bottom. No positive state was found to be stable in the gap (but no starting structure put a second hole into the first one's distortion).", "Counting from the valence-band top, the study from r²SCAN's energies, in the same gap, has (0/−1) at 3.35 eV. That study's energy at a charge of 0 isn't plain r²SCAN's, whose self-interaction tends to spread a carrier. The trapped hole's energy is taken from its orbital, as calculated in the same structure without that carrier.", "At a charge of −1, it has 6 F at 1.80 to 1.88 Å, where Hf had 8 F at 2.03 to 2.21 Å (of which 2 F are now 3.29 Å away), and lies 0.3 Å off the site, and 2 F atoms have moved 1.2 Å away from the defect's site. At a charge of 0, with one unpaired electron and 84% of the atoms' spin on one F, it has 6 F at 1.78 to 1.91 Å, where Hf had 8 F at 2.03 to 2.21 Å (of which 2 F are now 3.19 to 3.31 Å away), and one F atom has moved 1.8 Å off its site.", "With self-interaction taken out, the study in r²SCAN traps a hole 3.35 eV from the valence-band top, at a charge of 0. Methods can differ by half an eV or more on such a carrier, even on one structure.", "At a charge of +2, r²SCAN's own state would be stable. It is left out, since this method can't put a further hole's energy on the same footing as the trapped first one's, so the defect may well turn positive.", "HSE06 often makes so wide a gap too narrow, by a few tenths of an eV or, in the widest, by over 2 eV, so levels may lie further from one edge or both than is given, and one just inside the true gap may be missed.", "The remaining notes are on the crystal's structure and ground state.", "The crystal lies 9 meV per atom above another structure of this formula, one built by analogy with a form of BaZrF₆, in space group P2_1/c."]}, "run_times": {"this_property": ["Our DFT code, r²SCAN single point (16 atoms, 48 k-points): 10 s on 4 vCPUs (AMD EPYC).", "Our DFT code, HSE06 single point with band energies (16 atoms, 36 k-points, bands at 4 k-points): 68 s on 16 vCPUs (AMD EPYC).", "Our DFT code, r²SCAN single point with band energies (16 atoms, 90 k-points, bands at 4 k-points): 14 s on 4 vCPUs (AMD EPYC).", "Our DFT code, r²SCAN DFPT Γ-point phonons, permittivity and Born charges with their ground state (16 atoms, 48 k-points, further k-points of its own for the field's response): 31 s on 16 vCPUs (AMD EPYC).", "pydefect, finite-size charge corrections, 34 runs: 2 to 3 s each on 4 vCPUs, summing to 85 s.", "Its runs, timed or not, include those on the perfect crystal, and the semilocal search for the defect's structures."]}}